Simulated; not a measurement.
{"formula": "K3YF6", "space_group": "P2_1/c", "property": "the optical frequencies, with the atoms that move in each", "method": {"name": "lattice dynamics at Γ, starting from the crystal as relaxed in HSE06+D3", "program": "our DFT code", "run_in": "HSE06+D3", "as_run": ["Our DFT code calculated the vibrations at Γ by perturbation theory in HSE06+D3, for the relaxed crystal. The force constants come from a coarser k-mesh than usual, and are corrected by the change that r²SCAN shows between the two."], "in_general": "The harmonic frequencies at the zone centre of the primitive cell are calculated in the ground state's own method and magnetic order, for a metal or an insulator. They leave out the longitudinal shift, anharmonicity and the rest of the zone, so they can't show that a crystal is stable. Against 15 or more crystals' measurements, r²SCAN's and HSE06's highest frequency was typically 2 or 3% off, more if soft. Our DFT code gives the force constants, or VASP the forces on displaced atoms, from which our own scripts take them. The scripts impose the crystal's symmetry and the acoustic sum rule, and find the modes."}, "notes": ["Our DFT code calculated the vibrations at Γ by perturbation theory in HSE06+D3, for the relaxed crystal. The force constants come from a coarser k-mesh than usual, and are corrected by the change that r²SCAN shows between the two."], "values": {"lowest_optical_vibration_at_Γ_in_cm⁻¹": 38, "highest_vibration_at_Γ_without_the_longitudinal_shift_in_cm⁻¹": 473}, "structure": {"cell": {"a": 6.252, "b": 6.521, "c": 10.767, "beta": 124.27}, "sites": [["K", "2a", 0, 0, 0], ["K", "4e", 0.2251, 0.056, 0.7449], ["Y", "2d", 0.5, 0, 0.5], ["F", "4e", 0.168, 0.1789, 0.4466], ["F", "4e", 0.2547, 0.73, 0.4247], ["F", "4e", 0.3977, 0.0614, 0.2752]], "relaxed_in": "HSE06+D3", "starting_structure": "a calculated one from the Materials Project"}, "notes_on_the_results": {"notes": ["Optical vibrations at Γ in cm⁻¹, each with the element that has the largest share of its kinetic energy: 38 (51% F), 48 (56% F), 58 (79% F), 63 (60% F), 70 (85% F), 75 (39% K), 82 (59% K), 87 (43% K), 94 (59% K), 100 (66% F), 103 (67% F), 104 (62% F), 106 (86% K), 107 (72% K), 112 (49% F), 117 (52% K), 122 (60% K), 132 (54% F), 136 (61% K), 136 (68% F), 142 (68% K), 148 (55% K), 152 (82% K), 152 (63% K), 161 (47% F), 162 (51% K), 162 (58% F), 166 (47% K), 168 (44% K), 180 (43% K), 183 (62% K), 187 (47% F), 199 (73% F), 199 (69% F), 202 (88% F), 212 (59% F), 218 (99% F), 224 (88% F), 225 (57% F), 226 (99% F), 232 (92% F), 234 (60% F), 237 (51% F), 249 (99% F), 252 (74% F), 370 (100% F), 379 (100% F), 380 (100% F), 382 (76% F), 386 (74% F), 389 (74% F), 402 (73% F), 404 (99% F), 407 (74% F), 420 (69% F), 471 (100% F), 473 (100% F). In a polar crystal these are the transverse frequencies.", "Each element's frequency in cm⁻¹, if one of its atoms moved in every primitive cell, all in step, with the other atoms held, as a root mean square over sites and directions: K 142, Y 238 and F 261. The root mean square of all the frequencies at Γ, with the three acoustic ones as zero, is 229 cm⁻¹."]}, "run_times": {"this_calculation": ["Our DFT code, HSE06+D3 DFPT Γ-point phonons with their ground state (20 atoms, 12 k-points): 14 min on 16 vCPUs (Intel Xeon).", "Our DFT code, r²SCAN DFPT Γ-point phonons with their ground state, 2 runs (20 atoms): 26 s (12 k-points) and 26 s (24 k-points) on 16 vCPUs.", "Together these used 3.8 vCPU-hours."]}}